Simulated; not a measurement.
{"formula": "Ti2SiP3", "space_group": "P-4m2", "property": "relaxed structure and formation energy", "method": {"name": "r²SCAN", "program": "dft", "known_error": "On compounds other than oxides and halides in our tests, it missed measured formation enthalpies by 0.06 eV per atom and volumes by 1.6% on average. Its competing phases and elements may have used any of our builds. Put on one zero, their energies agreed within 0.13 meV per atom in nine of ten, but about one magnetic run in fifty ended in another state."}, "notes": ["A learned potential took the relaxation's first steps, and DFT finished it. No distortion of lower symmetry was looked for, except any that an order of spins or orbitals brings, so the crystal may be unstable against one.", "The hull is built from a list of measured and predicted phases of these elements, in the same method. Most of those were relaxed by a learned potential and then loosely by DFT, which in a few left the potential's cell as it was.", "In our tests the cohesive energies of 22 transition metals missed by 0.4 eV per atom on average, and a compound carries its elements' errors in proportion.", "The states at the Fermi level are averaged over about 0.1 eV.", "A label such as P1 counts that element's sites, in the structure's order.", "Our list of phases has no other structure of this formula, so none was compared."], "structure": {"cell": {"a": 3.358, "c": 7.626}, "sites": [["Ti", "2g", 0, 0.5, 0.2654], ["Si", "1a", 0, 0, 0], ["P", "1b", 0.5, 0.5, 0], ["P", "2g", 0, 0.5, 0.6064]], "relaxed_in": "r²SCAN", "before_relaxation": {"source": "a guess, made by putting other elements into a structure that a learned potential had relaxed, and scaling its cell", "space_group": "P-4m2", "cell": {"a": 3.432, "c": 7.567}, "sites": [["Ti", "2g", 0, 0.5, 0.2606], ["Si", "1a", 0, 0, 0], ["P", "1b", 0.5, 0.5, 0], ["P", "2g", 0, 0.5, 0.6102]]}}, "values": {"formation_energy_eV_per_atom": -0.825, "energy_above_hull_meV_per_atom": 112, "cohesive_energy_eV_per_atom": 4.86, "band_gap_eV": 0.0, "states_at_fermi_level_per_eV_per_atom": 0.26, "unenhanced_sommerfeld_coefficient_mJ_per_K2_per_mol_of_atoms": 0.62, "density_g_per_cm3": 4.19, "volume_Å3_per_atom": 14.33, "magnetic_order": "none", "dimensions_of_bonding": 3, "is_polar": false, "nearest_neighbours_Å": {"Si–P": 2.37, "Ti–P": 2.57}, "neighbours": {"Ti": "7 P (4 at 2.57, 1 at 2.60 and 2 at 2.63 Å), 2 Si at 2.63 Å and 4 Ti at 3.36 Å", "Si": "4 P at 2.37 Å and 4 Ti at 2.63 Å", "P1": "4 Si at 2.37 Å and 4 Ti at 2.63 Å", "P2": "5 Ti (4 at 2.57 and 1 at 2.60 Å) and 4 P at 2.88 Å"}, "shortest_distances_of_other_pairs_Å": {"Si–Si": 3.36}, "lowest_mixture_of_other_formulas": [{"formula": "TiP", "space_group": "P6_3/mmc", "share_of_atoms": 0.667, "formation_energy_eV_per_atom": -1.314, "structure_is_from": "the Materials Project"}, {"formula": "SiP", "space_group": "Cmc2_1", "share_of_atoms": 0.333, "formation_energy_eV_per_atom": -0.182, "structure_is_from": "the Materials Project"}], "energy_above_that_mixture_meV_per_atom": 112}, "notes_on_the_results": {"notes": ["Through its 7 P, Ti shares faces with 2 Ti, edges with 6 Ti and 2 Si, and corners with 8 Ti and 4 Si. Through its 4 P, Si shares edges with 4 Ti and 4 Si, and corners with 8 Ti and 4 Si (Si–P–Si 180°).", "The formation energy is relative to ω-Ti (lower in r²SCAN than its usual form), diamond Si and black P (measured enthalpies usually start from red P or else from white P, which lies higher).", "No lower state came from starting with parallel spins."]}, "run_times": {"relaxation_and_ground_state": ["The learned potential PET-MAD, first guess at the structure, which DFT may not use (6 atoms): 11 s on 4 vCPUs (AMD EPYC).", "r²SCAN single point, 5 runs (6 atoms): from 6 s (384 k-points, light settings) to 10 s (1,024 k-points) on 4 vCPUs (AMD EPYC), summing to 42 s.", "r²SCAN relaxation (6 atoms, 432 k-points, 6 steps): 11 s on 4 vCPUs (AMD EPYC).", "r²SCAN single point with band energies (6 atoms, 576 k-points, bands at 228 k-points): 17 s on 4 vCPUs (AMD EPYC).", "Together these used 5.4 vCPU-minutes."]}}